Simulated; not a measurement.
{"formula": "AuAl2", "space_group": "Fm-3m", "property": "vacancy", "of": {"defect": "Al vacancy", "charge": 0}, "method": {"name": "r²SCAN supercell, relaxed in a fixed cell", "program": "dft", "known_error": "In 25 pure metals the vacancy's energy was 0.3 eV from the measured one on average and up to 1.1 eV off; no alloy or metallic compound was checked, and of magnetic compounds only two oxides, whose O vacancies were 0.3 and 0.9 eV too high."}, "notes": ["It is in a supercell of 48 atoms that repeats every 10.4 Å.", "Its cell was run without spin, so no moment was looked for.", "In the compound the chemical potential of Al is at most its element's, and wherever it is lower, the vacancy costs less by as much.", "The values leave out spin–orbit coupling."], "structure": {"cell": {"a": 6.01}, "sites": [["Au", "4a", 0, 0, 0], ["Al", "8c", 0.25, 0.25, 0.25]], "relaxed_in": "r²SCAN", "starting_structure": "a measured one from the Crystallography Open Database"}, "values": {"formation_energy_with_its_atom_put_in_its_element_eV": 1.89, "the_same_with_no_atom_moved_eV": 1.98, "element_as": "fcc Al (space group Fm-3m)", "change_of_net_moment_muB": null}, "ground_state": {"method": "r²SCAN", "program": "dft", "energy_above_hull_meV_per_atom": 0, "magnetic_order": "none"}, "notes_on_the_results": {"notes": ["Relaxing moves the nearest atoms: 4 Au by 0.03 Å outwards on average; 6 Al by 0.06 Å inwards on average.", "A learned potential (PET-OMat) gave DFT its first guess, and found no other low minimum by pushing the atoms around this vacancy."]}, "run_times": {"this_property": ["The learned potential PET-OMat, relaxations of a supercell with a vacancy (47 atoms, 1 defect position): 26 s on 16 vCPUs (AMD EPYC).", "r²SCAN relaxation in a fixed cell, 2 runs (3×3×3 k-mesh): 53 s (48 atoms, 3 steps) and 57 s (47 atoms, 4 steps) on 16 vCPUs (Intel Xeon).", "r²SCAN single point, 3 runs: from 1 s (3 atoms, 432 k-points) to 18 s (47 atoms, 3×3×3 k-mesh) on 4 vCPUs (AMD EPYC), summing to 21 s.", "r²SCAN single point (47 atoms, 6×6×6 k-mesh): 67 s on 16 vCPUs (Intel Xeon).", "Together these used 56 vCPU-minutes.", "Its runs, timed or not, include those on the perfect crystal, but not any shared ones behind its element's energy."]}}